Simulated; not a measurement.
{"formula": "AgAuIn2", "space_group": "Amm2", "property": "Bader charges", "method": {"name": "r²SCAN, with Bader's analysis of the density", "program": "our DFT code", "known_error": "In our tests on over 100 crystals, our DFT code's and VASP's mean charges of an element differed by 0.01 e in the median, and by about 0.3 e at most, in perchlorates, where our DFT code's match a calculation with all the electrons."}, "notes": ["Sites are numbered by element in the order of the structure's list, and are given only where an element's atoms differ by 0.05 e or more.", "A Bader charge is not an oxidation state: in a salt it's usually smaller, and in an alloy it also counts how the atoms share the space.", "Our own script averages the atoms' charges, and gives any maximum of the density on a bond between two like atoms of a non-metal or metalloid to those atoms.", "Electrons between the atoms, as in an electride, count as an atom's unless the density has a maximum there.", "The values leave out spin–orbit coupling."], "values": {"mean_charges_e": {"Ag": -0.33, "Au": -0.81, "In": 0.57}, "charges_of_unlike_sites_e": {"In1": 0.6, "In2": 0.54}, "mean_basin_volumes_Å3": {"Ag": 20.3, "Au": 23.8, "In": 20.1}}, "structure": {"cell": {"a": 4.395, "b": 3.614, "c": 10.628}, "sites": [["Ag", "2a", 0, 0, 0], ["Au", "2b", 0.5, 0, 0.1709], ["In", "2a", 0, 0, 0.7346], ["In", "2b", 0.5, 0, 0.4367]], "relaxed_in": "r²SCAN", "starting_structure": "a calculated one from the Alexandria database"}, "ground_state": {"method": "r²SCAN", "program": "our DFT code", "energy_above_hull_meV_per_atom": 92, "magnetic_order": "none"}, "notes_on_the_results": {"notes": ["The remaining notes are on the crystal's structure and ground state.", "The crystal's relaxation began in space group Pm with 4 atoms in the primitive cell, and ended within 0.03 Å of the higher symmetry of space group Amm2."]}, "run_times": {"this_property": ["Our DFT code, r²SCAN single point with Bader charges (4 atoms, 2,520 k-points): 26 s on 16 vCPUs (AMD EPYC)."]}}